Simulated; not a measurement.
{"material": "amorphous Zn₄₀Sn₂₃Al₂₁In₁₆ oxide", "family": "amorphous oxide semiconductors", "design": {"base": "Zn", "second": "Al", "second_percent": 21, "third": "Sn", "third_percent": 23, "fourth": "In", "fourth_percent": 16}, "nominal_atomic_percent": {"Al": 8.7, "In": 6.63, "O": 58.59, "Sn": 9.52, "Zn": 16.56}, "method": "One cell of this glass, which learned potentials quenched from the melt and DFT then relaxed. One cell's values scatter about the glass's. Springs kept the hot anions from pairing. So fast a quench leaves more disorder than a real glass has, and the composition may really crystallise or unmix. VASP then calculated the cells in r²SCAN+rVV10 at one k-point, without spin. A cell counts as relaxed if no force is over 0.15 eV/Å. A learned potential proposes how the ions follow a strain or a field, and directions in which it slides are pinned. That can leave one cell's modulus a fifth too high. The moduli are Voigt's averages, an upper bound. Neighbours are counted within 1.32 times the cation's usual distance to its three nearest anions, and their means are over the cations. The mean bond length averages each kind of bond's median. The formation energy is from the elements' crystals and molecules, whose runs had their own cutoff and k-meshes, with no correction. The electrons' responses are plain r²SCAN's. ε∞ is from our DFT code, by perturbation theory on a 3×3×3 mesh, with the cells as VASP had relaxed them. The ions' part of κ is VASP's, with Born charges from a finite field at one k-point. The spectrum is VASP's, of independent electrons on a 3×3×3 mesh, with the empty bands raised by HSE06's shift. Tauc's line is fitted where α is 30,000 to 200,000 per cm, and no gap is given where it ends well below the cells' lowest transitions. The index is at 633 nm, from our DFT code's ε∞, with that spectrum's dispersion.", "check_against_measurements": {"summary": "Against measurements on dense films and bulk glasses of oxides and oxynitrides, this method's mean error, and its root-mean-square error in a change, were: density 1% low and 5% (45 cases); Young's modulus 18% low and 21% (29 cases); index 1% high and 3% (34 cases); dielectric constant κ 3% low and 37% (76 cases); Tauc gap 13% low and 23% (31 cases, and 1 with no value). Over amorphous materials of all sorts, they were 1% high and 2% for 50 bond lengths, and 1% high and 13% for 53 coordination numbers. No formation energy or thermal conductivity was compared. Those cases had ε∞ from VASP's finite field at one k-point, so the index and κ with our DFT code's ε∞ haven't been compared with measurements.", "properties": {"density": {"bar": "met", "least_change_taken_as_resolved": "12%"}, "Young's modulus": {"bar": "missed, with an error in a change of 21% (23% among films), against a bar of 11% and 64% for predicting no change", "least_change_taken_as_resolved": "26%"}, "refractive index": {"bar": "missed, with an error in a change of 4.1% among films, against a bar of 3.5% and 19% for predicting no change", "least_change_taken_as_resolved": "7%"}, "dielectric constant κ": {"bar": "missed, with an error in a change of 37% (45% among films), against a bar of 15% and 90% for predicting no change", "least_change_taken_as_resolved": "57%"}, "mean bond length": {"bar": "missed, with an error in a change of 2.7% among films, against a bar of 2% and 22% for predicting no change", "least_change_taken_as_resolved": "4%"}, "mean coordination number": {"bar": "missed, with an error in a change of 13% (15% among films), against a bar of 10% and 69% for predicting no change", "least_change_taken_as_resolved": "17%"}}}, "atoms_in_the_cell": {"Al": 8, "In": 6, "O": 57, "Sn": 10, "Zn": 16}, "density_g_per_cm3": 5.658, "youngs_modulus_gpa": 115.442, "mean_coordination": 5.025, "mean_bond_length_angstrom": 2.015, "formation_energy_ev_per_atom": -1.989, "static_dielectric_constant": 13.689, "refractive_index": 2.01, "bulk_modulus_gpa": 84.252, "shear_modulus_gpa": 45.391, "electronic_dielectric_constant": 3.882, "hse06_gap_between_levels_at_gamma_ev": 2.803, "failures": [], "structure_from_the_learned_potential": {"cubic_cell_side_angstrom": 10.593, "positions_angstrom": {"Al": [[5.843, 6.58, 6.626], [8.407, 1.956, 5.354], [3.753, 8.276, 5.539], [0.878, 9.534, 6.242], [8.616, 7.424, 0.135], [1.975, 7.503, 3.825], [1.333, 10.018, 1.744], [4.171, 0.606, 1.672]], "In": [[7.944, 8.67, 5.317], [3.146, 10.211, 9.156], [4.694, 5.492, 1.826], [4.655, 3.66, 4.726], [1.223, 7.408, 0.64], [9.327, 4.234, 0.435]], "O": [[0.936, 6.099, 3.71], [1.583, 9.512, 0.03], [6.927, 9.65, 3.398], [5.564, 5.916, 8.387], [4.273, 1.04, 10.559], [9.724, 7.69, 1.479], [4.334, 9.791, 4.751], [4.591, 9.527, 1.786], [8.6, 3.786, 2.425], [8.222, 2.216, 7.163], [7.548, 3.011, 10.531], [1.537, 9.215, 7.901], [4.577, 0.042, 7.55], [2.824, 2.801, 5.505], [5.19, 1.676, 2.599], [10.381, 2.396, 0.653], [2.315, 1.667, 8.884], [4.577, 8.583, 9.491], [10.427, 3.932, 9.102], [6.04, 5.008, 5.625], [7.91, 0.951, 1.572], [9.762, 0.556, 9.17], [9.714, 7.765, 9.376], [9.757, 9.307, 6.603], [9.445, 8.885, 3.89], [2.5, 3.579, 0.642], [7.634, 8.875, 0.502], [0.49, 2.848, 6.769], [1.558, 8.519, 2.516], [7.913, 5.809, 10.554], [3.701, 7.289, 4.014], [0.441, 5.356, 0.901], [8.316, 6.513, 4.352], [5.533, 2.89, 8.536], [10.312, 0.022, 1.866], [4.196, 7.358, 6.917], [3.053, 4.293, 8.612], [2.01, 6.711, 9.359], [5.864, 7.161, 1.867], [7.988, 5.022, 7.935], [1.639, 0.412, 5.643], [7.422, 0.269, 5.86], [9.037, 3.777, 5.326], [5.202, 1.871, 5.694], [1.88, 8.281, 5.446], [0.913, 3.072, 3.13], [5.984, 7.742, 5.11], [10.338, 6.078, 7.004], [7.097, 0.11, 8.7], [7.233, 2.38, 4.103], [2.812, 6.291, 1.476], [2.465, 0.694, 2.142], [5.181, 4.21, 0.221], [6.081, 4.342, 2.962], [9.803, 1.353, 4.435], [3.504, 4.42, 3.231], [7.158, 7.822, 7.272]], "Sn": [[9.625, 4.162, 7.23], [0.964, 2.173, 4.935], [6.625, 4.549, 9.354], [6.866, 2.677, 2.01], [7.638, 4.709, 4.242], [8.619, 9.591, 2.196], [3.875, 2.896, 9.845], [6.226, 1.389, 7.384], [1.748, 4.792, 2.391], [5.293, 8.419, 3.326]], "Zn": [[3.869, 6.743, 8.792], [5.946, 9.106, 8.189], [8.808, 0.147, 7.503], [5.679, 8.563, 0.457], [2.353, 3.088, 7.357], [0.067, 9.475, 9.27], [9.838, 7.008, 3.359], [6.056, 0.658, 4.267], [3.584, 0.673, 5.868], [8.134, 1.012, 10.201], [8.773, 6.937, 7.846], [9.661, 1.893, 2.479], [1.031, 7.205, 7.795], [0.403, 2.014, 9.368], [1.513, 2.129, 1.393], [1.528, 4.81, 9.77]]}}, "structure_relaxed_by_dft": {"cubic_cell_side_angstrom": 10.593, "positions_angstrom": {"Al": [[5.842, 6.572, 6.634], [8.398, 1.953, 5.353], [3.775, 8.27, 5.538], [0.884, 9.524, 6.243], [8.614, 7.426, 0.137], [1.977, 7.499, 3.833], [1.339, 10.015, 1.752], [4.17, 0.61, 1.673]], "In": [[7.937, 8.681, 5.321], [3.148, 10.214, 9.155], [4.698, 5.498, 1.829], [4.656, 3.651, 4.723], [1.229, 7.403, 0.638], [9.329, 4.233, 0.434]], "O": [[0.94, 6.095, 3.701], [1.598, 9.517, 0.038], [6.929, 9.653, 3.393], [5.571, 5.931, 8.406], [4.278, 1.044, 10.562], [9.725, 7.698, 1.478], [4.331, 9.798, 4.743], [4.593, 9.532, 1.786], [8.6, 3.794, 2.425], [8.217, 2.22, 7.161], [7.55, 3.007, 10.529], [1.539, 9.22, 7.902], [4.577, 0.04, 7.552], [2.823, 2.794, 5.496], [5.188, 1.684, 2.597], [10.374, 2.394, 0.649], [2.316, 1.663, 8.883], [4.568, 8.59, 9.491], [10.418, 3.932, 9.101], [6.037, 5.013, 5.626], [7.912, 0.955, 1.581], [9.764, 0.553, 9.166], [9.716, 7.763, 9.377], [9.76, 9.288, 6.598], [9.439, 8.888, 3.892], [2.501, 3.574, 0.647], [7.637, 8.884, 0.498], [0.489, 2.853, 6.76], [1.561, 8.512, 2.52], [7.911, 5.812, 10.555], [3.706, 7.296, 4.001], [0.437, 5.358, 0.903], [8.307, 6.519, 4.348], [5.537, 2.891, 8.544], [10.319, 0.023, 1.873], [4.192, 7.345, 6.921], [3.054, 4.292, 8.612], [2.0, 6.712, 9.36], [5.875, 7.168, 1.865], [7.981, 5.022, 7.934], [1.633, 0.4, 5.628], [7.426, 0.266, 5.859], [9.031, 3.779, 5.324], [5.207, 1.875, 5.702], [1.891, 8.273, 5.451], [0.912, 3.067, 3.129], [5.969, 7.753, 5.117], [10.339, 6.067, 7.0], [7.099, 0.102, 8.703], [7.226, 2.386, 4.104], [2.82, 6.292, 1.461], [2.468, 0.695, 2.15], [5.185, 4.207, 0.231], [6.08, 4.35, 2.96], [9.797, 1.349, 4.443], [3.504, 4.432, 3.242], [7.156, 7.821, 7.264]], "Sn": [[9.613, 4.156, 7.23], [0.963, 2.165, 4.931], [6.626, 4.551, 9.358], [6.863, 2.682, 2.002], [7.639, 4.707, 4.234], [8.622, 9.598, 2.196], [3.877, 2.899, 9.845], [6.225, 1.389, 7.393], [1.755, 4.785, 2.381], [5.298, 8.424, 3.321]], "Zn": [[3.859, 6.738, 8.799], [5.942, 9.101, 8.186], [8.813, 0.127, 7.506], [5.682, 8.578, 0.449], [2.348, 3.092, 7.349], [0.074, 9.475, 9.284], [9.837, 7.008, 3.353], [6.048, 0.659, 4.266], [3.581, 0.676, 5.871], [8.135, 1.006, 10.203], [8.772, 6.937, 7.843], [9.667, 1.9, 2.484], [1.023, 7.207, 7.793], [0.406, 2.014, 9.361], [1.507, 2.12, 1.383], [1.52, 4.807, 9.765]]}}, "run_times": ["r²SCAN response to a field in our DFT code, 4 runs (97 to 104 atoms): 27 to 31 s each on one H100."]}